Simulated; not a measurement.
{"material": "amorphous SiO₂/largely crystalline HfO₂ with an oxide layer of 75% Ta and 25% Y", "family": "dipole layers between amorphous silica and largely crystalline hafnia", "design": {"dopant": "Ta", "codopant": "Y", "share": 25}, "added_cations_1e14_per_cm2": {"Ta": 5.44, "Y": 1.81}, "method": "Learned potentials made this structure. NEP89 quenched the two films, and PET-MAD relaxed them, and then, with every mass set to 25 u, melted the middle of the stack at 5000 K, held it at 3200 K for 4.5 ps, cooled it to 1400 K in 9 ps and then to 100 K, and relaxed it. r²SCAN at 500 eV (PAW, Γ point, dipole correction) then relaxed it for up to 12 steps, towards 0.12 eV/Å. Atoms tagged 0 stayed where the potentials put them, and those tagged 2 moved as one body. The undoped stacks' and crystalline oxides' values were calculated beforehand in the DFT code, with the same PAW files. A threshold shift is the vacuum step of a blank, which is the same stack with a layer of HfO₂, less this stack's.", "check_against_measurements": "This method missed its check: for six elements, differences between mean shifts were 0.32 V off, where 0.25 was allowed and predicting no change gives 0.44. That supports a large change's direction, and not its size. The other quantities are unchecked. Measured with Y alone, in other stacks: −0.14 V for 0.1 nm of its oxide, and −0.22 V for 0.7 nm (Zheng et al., IEEE Transactions on Electron Devices, 2022).", "limits": "There is no silicon channel, gate metal or fixed charge, and the layer was put at the interface by hand. The potentials have no explicit long-range electrostatics. PET-MAD's energies favour large dipoles more than r²SCAN's do, so it probably exaggerates differences between layers. The slab's free faces can set its gap. The melt's height is fixed by an assumed volume for each oxide, which the added thickness mostly repeats.", "note": "This is one small glass. Its step scatters from glass to glass by 0.6 to 1.2 V, depending on the layer, so only the mean of many is a prediction. A state's shares are as the DFT code divides it among the atoms, and another division would give other shares.", "zero_of_the_shifts": "The blank only adds HfO₂ to HfO₂, which should shift nothing, yet its vacuum step lies 0.26 ± 0.05 V from that of the stack with no layer, for an unknown cause. So the zero of these shifts is unsure by about that much, and those from the blank were mostly more negative than the measured ones. This layer's mean shift is negative from the blank and positive from the stack with no layer, so the calculation doesn't show which way it moves a threshold.", "threshold_shift_of_all_cells_V": {"mean": -0.207, "standard_error": 0.069, "cells": 126, "mean_from_the_stack_with_no_layer": 0.056}, "r2SCAN": {"vacuum_step_hafnia_less_silica_eV": -1.383, "slab_gap_eV": 3.832, "highest_filled_state_shares": {"O": 0.95, "Si": 0.03, "Hf": 0.0, "Y": 0.01, "Ta": 0.0}, "lowest_empty_state_shares": {"O": 0.37, "Si": 0.01, "Hf": 0.03, "Y": 0.02, "Ta": 0.57}, "threshold_shift_V": 0.432, "largest_force_left_eV_per_angstrom": 0.134, "dopants": {"Ta": {"effective_coordination_number": 5.12, "oxygen_bond_angstrom": 1.943, "share_of_its_oxygens_on_Si": 0.38, "share_of_its_oxygens_on_Hf": 0.38}, "Y": {"effective_coordination_number": 5.64, "oxygen_bond_angstrom": 2.301, "share_of_its_oxygens_on_Si": 0.45, "share_of_its_oxygens_on_Hf": 0.27}}, "Si_O_Si_bridges": 42, "oxygens_on_one_Si": 12, "O_O_bonds": 0}, "structure_from_the_learned_potentials": {"cell_angstrom": [10.5, 10.5, 30.0], "elements": "O O O O Si O O Si O O O Si O O Si O O Si O O O O O O O O O O Si O Si O Si O O Si O Si O O O O Si O Si O O Si O O Si Si Si O O Si O O O O O Si Si O Si Si O Si Si Si O O O O O O O O O O Hf Hf Hf Hf Hf O Hf O O Hf Hf O O O O O O O O Hf O O O Hf Hf O Hf O O Hf Hf O Hf O O Hf O O O O O O Hf O O Hf Hf Hf O O Hf Hf Hf O Hf O O O O O O O O O Y O O O O O Ta Ta Ta O O Ta O O O Y O O O O O Ta O Ta O O", "tags": "01000010101100001000110010110110011101110110101010101000111111100011011021212121222121112212122222112212122111122221211112211211211122221111122111111111111111111111111111", "positions_angstrom": [[1.927, 1.31, 7.871], [9.096, 6.352, 14.841], [3.949, 4.829, 6.1], [0.362, 1.265, 5.75], [1.901, 1.433, 6.238], [4.692, 8.739, 5.616], [3.044, 2.398, 16.204], [2.369, 4.428, 6.23], [10.459, 1.788, 12.684], [0.579, 6.617, 7.674], [1.376, 6.477, 11.637], [4.643, 2.708, 15.863], [9.398, 4.539, 7.451], [5.057, 4.369, 8.301], [8.849, 8.543, 6.296], [2.846, 0.21, 5.724], [1.418, 8.975, 11.989], [0.757, 1.27, 8.988], [10.086, 7.746, 5.574], [2.122, 8.178, 6.095], [9.569, 10.157, 11.676], [9.319, 5.704, 12.198], [7.41, 8.107, 5.663], [7.438, 3.297, 8.676], [7.317, 1.08, 10.987], [5.612, 6.641, 6.909], [10.053, 8.082, 10.202], [5.056, 7.731, 9.528], [5.364, 5.053, 6.87], [0.856, 4.069, 12.063], [3.86, 1.594, 13.303], [6.166, 9.104, 7.734], [8.04, 3.655, 7.199], [2.551, 2.05, 12.431], [0.014, 5.131, 9.791], [8.607, 8.086, 9.442], [9.86, 1.13, 8.183], [0.275, 9.379, 10.912], [5.037, 1.178, 12.236], [0.933, 2.332, 10.197], [2.357, 2.89, 5.676], [7.727, 9.246, 10.142], [8.502, 5.481, 13.61], [6.804, 4.389, 6.389], [1.144, 2.525, 11.802], [1.598, 4.3, 7.685], [3.498, 7.47, 12.929], [5.981, 8.136, 6.426], [7.802, 8.229, 18.554], [1.528, 5.65, 5.475], [5.709, 1.169, 10.771], [9.491, 1.085, 6.596], [6.065, 3.841, 9.423], [8.904, 10.156, 6.144], [3.611, 9.394, 7.922], [0.962, 7.053, 6.156], [4.529, 2.818, 14.21], [7.656, 6.796, 9.649], [6.002, 7.278, 11.797], [0.921, 10.337, 9.782], [5.363, 2.59, 10.122], [7.954, 10.147, 11.493], [6.153, 6.759, 10.284], [8.875, 8.168, 7.87], [4.966, 9.235, 8.813], [0.256, 5.11, 8.189], [6.026, 5.123, 10.43], [0.221, 5.395, 11.388], [3.306, 9.262, 6.322], [1.892, 7.58, 12.707], [5.114, 10.463, 9.849], [8.444, 2.309, 6.376], [2.575, 6.589, 24.463], [6.716, 9.729, 16.619], [2.571, 1.34, 24.466], [4.296, 0.218, 18.898], [6.073, 9.029, 24.522], [9.533, 2.709, 20.113], [4.32, 1.38, 22.512], [8.259, 2.742, 17.629], [9.574, 5.218, 22.991], [4.323, 2.633, 24.096], [0.824, 7.882, 24.093], [9.606, 4.254, 18.74], [7.822, 7.882, 24.093], [0.915, 0.013, 18.875], [0.856, 6.847, 20.429], [9.554, 0.272, 20.859], [7.822, 1.382, 22.511], [0.823, 2.632, 24.094], [0.73, 1.458, 20.27], [2.574, 9.03, 24.525], [1.218, 8.029, 18.738], [0.825, 4.103, 22.705], [0.819, 1.381, 22.509], [2.574, 3.781, 24.523], [9.572, 6.586, 24.464], [7.82, 6.632, 22.509], [4.286, 5.573, 18.855], [2.652, 9.391, 19.319], [6.071, 6.589, 24.463], [9.573, 3.778, 24.517], [2.636, 8.008, 20.792], [2.576, 10.468, 22.996], [9.944, 8.989, 18.406], [6.073, 1.34, 24.466], [6.073, 5.218, 22.992], [6.401, 2.834, 20.258], [6.169, 8.017, 20.538], [7.9, 6.811, 20.287], [4.322, 1.564, 20.376], [7.823, 9.355, 22.706], [6.073, 10.469, 22.996], [9.574, 9.026, 24.517], [6.074, 3.78, 24.52], [7.892, 1.5, 20.464], [4.321, 6.63, 22.506], [7.23, 9.765, 12.843], [6.052, 5.472, 20.723], [2.603, 0.208, 20.872], [4.304, 8.254, 18.819], [4.323, 4.103, 22.706], [4.323, 7.88, 24.093], [9.457, 5.486, 20.82], [2.356, 6.892, 16.409], [7.824, 2.633, 24.094], [6.018, 9.417, 19.052], [5.948, 4.302, 18.966], [4.323, 9.353, 22.707], [2.69, 5.487, 20.893], [2.578, 4.19, 19.324], [4.384, 6.91, 20.419], [9.575, 10.468, 22.994], [0.827, 9.354, 22.707], [2.574, 5.218, 22.993], [7.823, 4.105, 22.704], [6.039, 0.218, 20.856], [8.747, 3.866, 13.956], [0.816, 5.303, 19.199], [10.342, 4.812, 16.901], [2.404, 2.634, 20.594], [9.574, 1.336, 24.466], [0.822, 6.629, 22.509], [4.3, 3.05, 19.02], [7.549, 7.641, 16.346], [0.972, 2.888, 18.345], [6.898, 5.684, 13.633], [8.079, 1.117, 14.873], [1.336, 4.718, 15.028], [9.956, 7.691, 16.819], [9.45, 2.19, 14.198], [0.603, 6.443, 15.72], [4.075, 5.874, 16.589], [5.821, 1.63, 16.209], [5.677, 6.725, 16.974], [1.414, 3.421, 16.442], [5.929, 8.106, 14.61], [9.64, 7.978, 20.233], [5.125, 4.079, 16.688], [5.95, 10.345, 14.49], [2.661, 4.612, 17.317], [7.821, 5.335, 18.741], [3.838, 0.302, 14.233], [9.287, 0.005, 17.158], [4.307, 5.718, 14.75], [5.284, 6.84, 13.484], [1.053, 7.359, 14.1], [7.752, 1.037, 16.954], [0.183, 2.144, 15.532], [7.31, 0.535, 18.789]]}, "structure_after_r2SCAN": {"cell_angstrom": [10.5, 10.5, 30.0], "elements": "O O O O Si O O Si O O O Si O O Si O O Si O O O O O O O O O O Si O Si O Si O O Si O Si O O O O Si O Si O O Si O O Si Si Si O O Si O O O O O Si Si O Si Si O Si Si Si O O O O O O O O O O Hf Hf Hf Hf Hf O Hf O O Hf Hf O O O O O O O O Hf O O O Hf Hf O Hf O O Hf Hf O Hf O O Hf O O O O O O Hf O O Hf Hf Hf O O Hf Hf Hf O Hf O O O O O O O O O Y O O O O O Ta Ta Ta O O Ta O O O Y O O O O O Ta O Ta O O", "tags": "01000010101100001000110010110110011101110110101010101000111111100011011021212121222121112212122222112212122111122221211112211211211122221111122111111111111111111111111111", "positions_angstrom": [[1.927, 1.31, 7.871], [9.163, 6.371, 14.809], [3.949, 4.829, 6.1], [0.362, 1.265, 5.75], [1.901, 1.433, 6.238], [4.692, 8.739, 5.616], [3.0, 2.4, 16.059], [2.369, 4.428, 6.23], [10.49, 1.77, 12.669], [0.579, 6.617, 7.674], [1.424, 6.47, 11.613], [4.596, 2.686, 15.708], [9.398, 4.539, 7.451], [5.057, 4.369, 8.301], [8.849, 8.543, 6.296], [2.846, 0.21, 5.724], [1.444, 8.986, 11.942], [0.757, 1.27, 8.988], [10.086, 7.746, 5.574], [2.122, 8.178, 6.095], [9.593, 10.172, 11.63], [9.347, 5.763, 12.169], [7.41, 8.107, 5.663], [7.438, 3.297, 8.676], [7.345, 1.085, 10.956], [5.612, 6.641, 6.909], [10.063, 8.079, 10.189], [5.054, 7.732, 9.52], [5.364, 5.053, 6.87], [0.84, 4.074, 12.055], [3.826, 1.581, 13.193], [6.166, 9.104, 7.734], [8.04, 3.655, 7.199], [2.566, 2.054, 12.281], [0.015, 5.141, 9.786], [8.615, 8.079, 9.437], [9.86, 1.13, 8.183], [0.293, 9.38, 10.879], [5.064, 1.116, 12.208], [0.878, 2.362, 10.162], [2.357, 2.89, 5.676], [7.732, 9.241, 10.128], [8.546, 5.518, 13.581], [6.804, 4.389, 6.389], [1.124, 2.536, 11.758], [1.598, 4.3, 7.685], [3.535, 7.513, 12.858], [5.981, 8.136, 6.426], [7.886, 8.21, 18.424], [1.528, 5.65, 5.475], [5.739, 1.168, 10.744], [9.491, 1.085, 6.596], [6.07, 3.851, 9.423], [8.904, 10.156, 6.144], [3.611, 9.394, 7.922], [0.962, 7.053, 6.156], [4.49, 2.821, 14.064], [7.662, 6.788, 9.622], [6.057, 7.318, 11.766], [0.949, 10.34, 9.763], [5.376, 2.603, 10.139], [7.981, 10.153, 11.462], [6.164, 6.768, 10.266], [8.875, 8.168, 7.87], [4.966, 9.235, 8.813], [0.256, 5.11, 8.189], [6.026, 5.135, 10.425], [0.243, 5.413, 11.374], [3.306, 9.262, 6.322], [1.932, 7.603, 12.656], [5.128, 10.474, 9.826], [8.444, 2.309, 6.376], [2.711, 6.527, 24.312], [6.708, 9.754, 16.562], [2.707, 1.278, 24.315], [4.429, 0.165, 18.761], [6.209, 8.967, 24.371], [9.608, 2.681, 19.951], [4.456, 1.318, 22.361], [7.638, 2.769, 17.749], [9.71, 5.156, 22.84], [4.46, 2.571, 23.945], [0.96, 7.82, 23.942], [9.816, 4.374, 18.799], [7.958, 7.82, 23.942], [1.052, 0.057, 18.696], [1.0, 6.915, 20.309], [9.679, 0.227, 20.669], [7.958, 1.32, 22.36], [0.96, 2.57, 23.943], [0.859, 1.447, 20.113], [2.71, 8.968, 24.374], [1.274, 8.088, 18.621], [0.961, 4.041, 22.554], [0.955, 1.319, 22.359], [2.71, 3.719, 24.372], [9.708, 6.524, 24.313], [7.957, 6.57, 22.358], [4.482, 5.472, 18.67], [2.782, 9.366, 19.156], [6.208, 6.527, 24.312], [9.71, 3.716, 24.366], [2.779, 7.966, 20.63], [2.712, 10.406, 22.846], [10.006, 9.082, 18.327], [6.209, 1.278, 24.315], [6.209, 5.156, 22.842], [6.406, 2.717, 20.27], [6.273, 7.938, 20.43], [7.978, 6.77, 20.145], [4.471, 1.515, 20.24], [7.959, 9.293, 22.555], [6.209, 10.407, 22.845], [9.71, 8.964, 24.366], [6.21, 3.718, 24.369], [7.995, 1.473, 20.319], [4.457, 6.568, 22.356], [7.28, 9.778, 12.824], [6.217, 5.384, 20.579], [2.707, 0.151, 20.72], [4.411, 8.166, 18.676], [4.459, 4.041, 22.555], [4.459, 7.818, 23.942], [9.598, 5.438, 20.671], [2.449, 6.894, 16.35], [7.96, 2.571, 23.943], [6.107, 9.337, 18.965], [6.186, 4.074, 18.777], [4.459, 9.291, 22.556], [2.894, 5.425, 20.753], [2.763, 4.142, 19.188], [4.525, 6.793, 20.254], [9.711, 10.406, 22.843], [0.963, 9.292, 22.556], [2.71, 5.156, 22.842], [7.959, 4.043, 22.554], [6.139, 0.12, 20.74], [8.756, 3.898, 13.895], [1.031, 5.352, 19.134], [10.432, 4.914, 16.898], [2.55, 2.588, 20.45], [9.71, 1.274, 24.315], [0.958, 6.567, 22.358], [4.442, 2.961, 18.837], [7.657, 7.639, 16.219], [1.042, 2.946, 18.282], [6.951, 5.754, 13.622], [8.045, 1.179, 14.839], [1.332, 4.77, 14.947], [10.039, 7.813, 16.716], [9.431, 2.213, 14.142], [0.691, 6.525, 15.688], [4.196, 5.848, 16.517], [5.71, 1.549, 16.045], [5.822, 6.687, 16.816], [1.425, 3.486, 16.348], [5.907, 8.157, 14.558], [9.731, 7.942, 20.105], [5.14, 4.036, 16.495], [5.876, 10.358, 14.368], [2.726, 4.62, 17.2], [7.98, 5.337, 18.63], [3.752, 0.304, 14.137], [9.273, 0.134, 17.085], [4.333, 5.71, 14.652], [5.306, 6.865, 13.44], [1.107, 7.418, 14.058], [7.622, 0.996, 16.88], [0.087, 2.252, 15.535], [7.406, 0.418, 18.732]]}, "run_times": ["melt and quench of 2 cells with the learned potential PET-MAD, 64 runs (170 atoms): 2,291 to 6,774 s each on 4 vCPUs (AMD EPYC, Intel Xeon).", "r²SCAN relaxation, 128 runs (170 atoms): 118 to 1,296 s each on 16 vCPUs (AMD EPYC, Intel Xeon).", "HSE06 single point, 4 runs (170 atoms): 442 to 1,157 s each on 16 vCPUs (AMD EPYC)."]}